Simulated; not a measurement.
{"formula": "C3H2N6O2", "space_group": "P2_12_12_1", "property": "relaxed structure and formation energy", "method": {"name": "r²SCAN+rVV10", "program": "dft", "known_error": "On molecular and organic crystals with hydrogen in our tests, none with a Hubbard U, it put 14 formation energies 0.1 eV per atom below their measured enthalpies, and made volumes 5% too small, on average. Its competing phases and elements may have used any of our builds. Put on one zero, their energies agreed within 0.13 meV per atom in nine of ten, but about one magnetic run in fifty ended in another state."}, "notes": ["A learned potential took the relaxation's first steps, and DFT finished it. No distortion of lower symmetry was looked for, except any that an order of spins or orbitals brings, so the crystal may be unstable against one.", "The hull is built from a list of measured and predicted phases of these elements, in the same method. Most of those were relaxed by a learned potential and then loosely by DFT, which in a few left the potential's cell as it was.", "The cohesive energy is relative to free atoms, and not to free molecules.", "An organic compound can lie far above the hull and still keep, since its bonds change only over high barriers.", "The groups are judged by their atoms' distances, and leave out bonds to metals.", "A label such as C1 counts that element's sites, in the structure's order.", "The formation energy is relative to graphite, H₂ molecules, O₂ molecules and N₂ molecules.", "Our list of phases has no other structure of this formula, so none was compared.", "In a crystal of molecules, the gap in r²SCAN+rVV10 was typically 35 to 45% narrower than by G₀W₀ in our tests."], "structure": {"cell": {"a": 5.36, "b": 6.027, "c": 17.324}, "sites": [["C", "4a", 0.045, 0.0244, 0.4607], ["C", "4a", 0.2202, 0.052, 0.9282], ["C", "4a", 0.2334, 0.0541, 0.2338], ["H", "4a", 0.0617, 0.9788, 0.9586], ["H", "4a", 0.2093, 0.2331, 0.9317], ["O", "4a", 0.0791, 0.4479, 0.3469], ["O", "4a", 0.2338, 0.1324, 0.1056], ["N", "4a", 0.008, 0.8697, 0.8207], ["N", "4a", 0.0496, 0.8442, 0.7471], ["N", "4a", 0.1211, 0.0429, 0.1584], ["N", "4a", 0.1437, 0.578, 0.0137], ["N", "4a", 0.1316, 0.9627, 0.2954], ["N", "4a", 0.2007, 0.9857, 0.8476]], "relaxed_in": "r²SCAN+rVV10", "before_relaxation": {"source": "a measured one from the Crystallography Open Database", "space_group": "P2_12_12_1", "cell": {"a": 5.452, "b": 6.147, "c": 17.483}, "sites": [["C", "4a", 0.0524, 0.0251, 0.46], ["C", "4a", 0.2131, 0.047, 0.9269], ["C", "4a", 0.2341, 0.0586, 0.2341], ["H", "4a", 0.074, 0.98, 0.9534], ["H", "4a", 0.204, 0.211, 0.9294], ["O", "4a", 0.0748, 0.4518, 0.3457], ["O", "4a", 0.2311, 0.1345, 0.1065], ["N", "4a", 0.0117, 0.8623, 0.82], ["N", "4a", 0.0545, 0.8369, 0.7464], ["N", "4a", 0.1214, 0.0466, 0.1592], ["N", "4a", 0.1314, 0.5745, 0.0144], ["N", "4a", 0.1358, 0.9656, 0.2949], ["N", "4a", 0.1981, 0.98, 0.8467]]}}, "values": {"formation_energy_eV_per_atom": 0.183, "energy_above_hull_meV_per_atom": 635, "cohesive_energy_eV_per_atom": 4.61, "band_gap_eV": 3.71, "gap_is_direct": false, "least_direct_gap_eV": 3.73, "density_g_per_cm3": 1.83, "volume_Å3_per_atom": 10.76, "magnetic_order": "none", "covalent_groups_of_non_metals_per_formula_unit": {"C3H2N6O2": 1}, "dimensions_of_bonding": 0, "is_polar": false, "nearest_neighbours_Å": {"C–H": 1.09, "C–N": 1.15, "O–N": 1.22, "N–N": 1.3}, "neighbours": {"C1": "1 N at 1.15 Å and 1 C at 1.45 Å (N–C–C 178°)", "C2": "2 H at 1.09 and 1.10 Å (109° apart), 1 C at 1.45 Å and 1 N at 1.46 Å (C–C–N 110°)", "C3": "3 N (1 at 1.32, 1 at 1.33 and 1 at 1.44 Å)", "H1 and H2": "1 C at 1.09 to 1.10 Å", "O1 and O2": "1 N at 1.22 Å", "N1": "2 N at 1.30 and 1.33 Å (106° apart)", "N2 and N5": "1 N at 1.30 to 1.31 Å and 1 C at 1.32 to 1.33 Å (N–N–C 100 to 105°)", "N3": "2 O at 1.22 Å (126° apart) and 1 C at 1.44 Å", "N4": "1 C at 1.15 Å", "N6": "2 N at 1.31 and 1.33 Å and 1 C at 1.46 Å"}, "lowest_mixture_of_other_formulas": [{"formula": "C3H3O3N3", "space_group": "C2/c", "share_of_atoms": 0.615, "formation_energy_eV_per_atom": -0.711, "structure_is_from": "the Materials Project"}, {"formula": "N2", "space_group": "P4_2/mnm", "share_of_atoms": 0.308, "formation_energy_eV_per_atom": -0.047, "structure_is_from": "the Materials Project"}, {"formula": "C", "share_of_atoms": 0.077}], "energy_above_that_mixture_meV_per_atom": 635}, "measured": ["Measured at 100 K: a = 5.452 Å, b = 6.147 Å and c = 17.483 Å (Journal of Materials Chemistry, 2009; COD 7200616). The relaxed volume is 4.5% smaller. In the measured cell, the relaxed fractional coordinates put every atom but H within 0.08 Å of its measured place, and every H within 0.15 Å. A measured place of H is often rough, above all where it was found with X-rays, which hardly see H and put it too near the atom that it is bonded to.", "Measured: volume 11.27 Å³/atom (100 K, diffraction)."], "notes_on_the_results": {"notes": ["The strongest bonds, judged by their lengths, form separate C₃H₂O₂N₆ groups, and the shortest contact between those is H–N at 2.32 Å. Between atoms other than H it is O–N at 2.87 Å.", "The relaxed crystal is itself among the listed phases, and the Materials Project or the COD lists a sample in its space group.", "No moments survive from a start with parallel spins.", "The band gap is indirect, from a point near k = (0.3, 0, 0) to the zone-boundary point k = (0.5, 0.5, 0). The least direct gap lies at a point near k = (0.4, 0.07, 0). Here k is in the reciprocal axes of the conventional cell."]}, "run_times": {"relaxation_and_ground_state": ["The learned potential PET-MAD, first guess at the structure, which DFT may not use (52 atoms): 31 s on 4 vCPUs (AMD EPYC).", "r²SCAN+rVV10 single point (52 atoms, 18 k-points, spin-polarised): 11 s on 16 vCPUs (AMD EPYC).", "r²SCAN+rVV10 relaxation, 2 runs (52 atoms): 24 s (72 k-points, 2 steps) and 81 s (18 k-points, 15 steps) on 16 vCPUs (Intel Xeon).", "r²SCAN+rVV10 single point with band energies, 2 runs (52 atoms, 18 k-points): 36 s (bands at 50 k-points) and 42 s (bands at 36 k-points) on 16 vCPUs (Intel Xeon).", "Together these used 54 vCPU-minutes."]}}